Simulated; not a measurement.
{"formula": "Li2AgPaS4", "space_group": "P2/m", "property": "spin–orbit splittings at the band edges", "method": {"name": "r²SCAN with spin–orbit coupling", "program": "dft", "known_error": "In our tests on 11 semiconductors with no atom heavier than tellurium, r²SCAN's split-off energies were typically 5% under the measured ones (in Carrier and Wei, arXiv:cond-mat/0403409), while its gaps are usually too narrow, and its spin splittings have had only one test against measurement (Sakano et al., arXiv:1205.3005)."}, "notes": ["The bands, and so the gap, were made self-consistent with spin–orbit coupling, with no atom moved.", "The crystal has an inversion, which with time reversal keeps every level twofold, so no band's spins are split.", "Coordinates of k are in the reciprocal axes of the conventional cell.", "The remaining notes are on the crystal's structure and ground state.", "Few compounds of Pa have been made, so a missing competing phase is likelier than usual.", "r²SCAN puts Cu's and Ag's filled d levels too high, so such a compound's gap is typically 0.6 to 1.1 eV too narrow, and can close.", "With spin–orbit coupling a gap in r²SCAN is usually too narrow, so it needn't be nearer the real one than the gap without."], "structure": {"cell": {"a": 6.35, "b": 3.998, "c": 6.508, "beta": 107.31}, "sites": [["Li", "1a", 0, 0, 0], ["Li", "1e", 0.5, 0.5, 0], ["Ag", "1f", 0, 0.5, 0.5], ["Pa", "1g", 0.5, 0, 0.5], ["S", "2m", 0.2613, 0, 0.7556], ["S", "2n", 0.265, 0.5, 0.2529]], "relaxed_in": "r²SCAN", "starting_structure": "a calculated one from the Alexandria database"}, "values": {"r²SCAN_gap_without_the_coupling_eV": 0.59, "r²SCAN_gap_with_the_coupling_eV": 0.42, "valence_top_at": "zone-boundary point k = (0.5, 0.5, −0.5)", "conduction_bottom_at": "zone-boundary point k = (0.5, 0.5, −0.5)", "valence_spin_splitting_meV": 0, "valence_spin_splitting_coefficient_α_eV_Å": 0, "conduction_spin_splitting_meV": 0, "conduction_spin_splitting_coefficient_α_eV_Å": 0}, "ground_state": {"method": "r²SCAN", "program": "dft", "energy_above_hull_meV_per_atom": 30, "magnetic_order": "none"}, "notes_on_the_results": {"notes": ["Without the coupling, neither edge is a threefold level that lies clear of the other bands, so no split-off energy is given."]}, "run_times": {"this_property": ["r²SCAN+SOC single point with band energies (8 atoms, 96 k-points, with a search for the band edges over many further k-points): 13 s on 16 vCPUs (Intel Xeon)."]}}